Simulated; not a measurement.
{"film": "amorphous In–Ga–Zn oxide (In:Ga:Zn = 5:1:6)", "defect": "an oxygen vacancy", "series": "Oxygen vacancies in amorphous In–Ga–Zn oxide (In:Ga:Zn = 5:1:6), from site to site", "method": "Plane-wave PAW DFT in our DFT code, at the one k-point (¼, ¼, ¼) and at the film's own fixed lattice. r²SCAN found the structures, with the middle of a smooth cutoff at 330 eV in the searches and then at 540 eV. HSE06, DD-PBE0 and HISS are single points at those structures, at 510 eV. DD-PBE0 has 1/ε∞ = 0.256 of exact exchange, by the film's calculated ε∞, and HISS is a double range-separated hybrid. An even number of electrons was relaxed without spin, and then tested for a lower magnetic state in r²SCAN, but in the hybrids only at saddles with a narrow gap. \"HSE06, relaxed\" is no single point, but has each structure converged again in HSE06. At each charge DFT relaxed starting structures about the site, and for a full shell that stayed there a learned potential proposed more. The lowest form at the site was taken, which needn't be the lowest in the cell. Where hops were searched, it then settled, step by step, into any lower minimum that it reaches with its electrons kept, either over less than 0.2 eV or, if that minimum is no hop away, by a way no higher than its lowest hop. Values are for the settled form unless they say otherwise. A vacancy lies at that O site of the perfect film which is left over when all O are matched to those by the least movement, so it can move while trapped electrons stay on some of the same metals. An ionised one often settles at another site, and its main level then includes that move. Annealing, which wasn't done, would let an ionised one find lower sites and the glass close up further about it, and so raise its levels. A formation energy has the Fermi level at the conduction edge, counts O from ½O₂ and H from ½H₂ at rest, and has Kumagai and Oba's correction for a charge's images. A level (q/q′) is the Fermi level at which those charges tie. Levels are counted from the same method's conduction edge in the perfect cell, with its atoms at rest, so a negative one is in the gap and a positive one in the band. That edge is at Γ, from a 2×2×2 mesh. Electrons that spread over more than a quarter of the atoms are the band's, and give no value. Atoms' shares and charges, lengths and harmonic wavenumbers are r²SCAN's. A free energy adds the ideal gas and three modes for each atom that comes or goes, and no other change in the film's vibrations or edges. To see whether the glass itself had relaxed, each full shell's form was undone, with any missing O put back in the best of up to 25 holes. A form one hop away wasn't, and may include such a gain. It's the end of one of the lowest few hops, and others may end lower. In, Ga and Zn count as bonded to O within 2.65, 2.35 and 2.5 Å, and to H within 2.45, 2.2 and 2.25. A bond to O is broken or made if it passes that by 0.15 Å on both sides. Coordinates are in Å from the O, the vacant site, the H or the middle of two H.", "film's_making": "The film is modelled by 7 cubic, periodic and stoichiometric cells of 162 atoms, with no surface and no hydrogen of their own. A learned potential cooled each from a melt, at 10 K/ps from 1,900 to 700 K, at no pressure. 1 more of this film's cells was dropped for beginning to crystallise. r²SCAN relaxed the cells to zero pressure, though a cube keeps a shear stress of about 1 GPa, and aged them: it put a vacancy (neutral, and +2) or a proton at each O, or a hydride beside each metal atom, relaxed, undid that and relaxed again, and kept any form that was over 0.04 eV lower with no O–O or metal–metal bond. A wider search can still find lower ones. A sputtered or ALD film isn't made so, and its structure may differ.", "known_errors": "At 34 sites r²SCAN's search was repeated with twice the effort and another seed. Of their 60 forms, 49 kept their energy within 0.05 eV. Seven came out lower, by up to 0.4 eV (about 30% of r²SCAN's gap), and four higher, by up to 0.75. Forms in five compositions were relaxed again in cells eight times as large, in r²SCAN at the lower cutoff and with no new search. Some bare vacancies then gave their electrons to the band, and fell by 0.4 to 1.5 eV (30% of r²SCAN's gap or more), so the small cell can hold forms that a film wouldn't. They were all three neutral ones whose filled level lay within 0.3 eV of the conduction edge, three of 13 from there to 0.7, and seven of nine at +1 within 0.6, but none of 13 deeper forms. With electrons kept at the defect, 39 levels moved by 0.05 eV (root mean square; 4% of that gap), and 81 formation energies by 0.06, but 20 others, in which more than five atoms move over 0.5 Å, by 0.18 (15%). At the same structures, 16 r²SCAN levels differed in VASP by 0.04 eV, and 40 formation energies by 0.07 (root mean squares; 3 and 5% of the gap). From each method's conduction edge, 29 levels lay on average 0.57 eV higher in r²SCAN than in the RPA with G₀W₀'s edge, and 0.40 higher in HSE06 (19 and 14% of G₀W₀'s gap). DD-PBE0's and HISS's differed from the RPA's by 2 and 5% of it (root mean squares), though their gaps are 17% wider. Where the ionised vacancy barely stays at its site, how far it settles depends on the search. ", "lab_check": "We found no measured thermodynamic level or formation energy of this defect in an amorphous film, so those and their trends with composition are unchecked. In crystalline ZnO, each method makes the vacancy deep, with no stable +1 charge, as is observed. Its filled level's depth there was 32% (1.0 eV) less than its absorption peak's energy in HSE06, which misses our bar of 0.8 eV, and 9 to 11% less in DD-PBE0 and HISS. With no bar set, 53 neutral vacancies' filled levels in amorphous InGaZnO₄ were compared with the mean optical depths of states in two sorts of transistor, which were put down to vacancies only by comparison with DFT. On average HSE06's were 17 and 31% too shallow, DD-PBE0's 36 and 13% too deep, and HISS's within 15%. HSE06's gap of amorphous InGaZnO₄ is 21% under measured ones, and DD-PBE0's and HISS's are 8 to 9% over.", "cell": {"atoms": "In30 Ga6 Zn36 O90", "side_Å": 12.76, "film's_density_g/cm³": 6.14}, "site": "cell 2, site 109 (InGaZn2), an O that was chosen at random, apart from its cell's others", "that_O_in_the_perfect_film": {"its_metals_(and_how_many_O_each_has)": "Ga at 1.90 Å (4 O), Zn at 1.97 Å (4 O), In at 2.11 Å (6 O), Zn at 2.12 Å (4 O)", "Bader_charge_e": -1.31, "electron's_potential_energy_over_the_mean_at_O_eV": -0.26, "atoms_within_3.5_Å_xyz": "O 0.00 0.00 0.00; Ga -1.05 1.58 -0.06; Zn 0.14 -0.79 1.80; In 2.08 0.40 -0.07; Zn -0.90 -0.57 -1.83; O -1.67 1.21 -1.76; O -2.04 1.39 1.42; O 2.11 -1.24 1.47; O 1.74 1.48 -1.91; O -0.49 -2.64 1.50; O -0.06 3.13 -0.16; O 1.96 2.03 1.52; O -1.17 -2.51 -1.82; O 2.81 -1.08 -1.44; O 0.34 0.28 3.45; Zn -0.54 -3.44 -0.29"}, "cell's_gap_eV": {"r²SCAN": 1.1, "HSE06": 2.17, "DD-PBE0": 2.92, "HISS": 3.07, "HSE06, relaxed": 2.24}, "calculated_static_permittivity_in_the_correction": 13.6, "charges": [{"charge": "+2", "starting_structures": "29, of which 4 went to another place or bonding", "film's_change": {"furthest_move": "Zn by 1.09 Å", "move_over_0.5_Å": "4 Zn, 1 Ga, 2 In and 2 O", "bonds_broken": "1 In–O and 3 Zn–O", "bonds_made": "2 In–O, 1 Ga–O and 3 Zn–O"}, "atoms_within_3.5_Å_xyz": "In 2.16 0.40 0.00; Zn -1.48 -0.62 -2.07; O -0.75 -2.16 1.49; O -2.02 1.47 1.23; O -1.74 1.24 -1.80; Zn 0.51 -1.10 2.53; O 2.12 -1.20 1.43; O 1.75 1.36 -1.84; Ga -1.73 2.32 -0.32; Zn -0.44 -2.93 -0.20; O -0.06 3.14 -0.25; O 1.95 2.00 1.51; O 2.76 -1.15 -1.37; O -1.24 -2.55 -1.84; O 0.05 -0.73 -3.40", "formation_energy_eV": {"r²SCAN": 2.68, "HSE06": 2.91, "DD-PBE0": 3.57, "HISS": 3.91}, "of_which_the_images'_correction_in_r²SCAN_eV": 0.35, "a_lower_form_one_hop_away": {"hop": "the vacancy moves", "barrier_in_r²SCAN_eV": 0.72, "formation_energy_eV": {"r²SCAN": 1.49, "HSE06": 1.59, "DD-PBE0": 2.25, "HISS": 2.51, "HSE06, relaxed": 1.69}}}, {"charge": "+1", "starting_structures": "6, of which 3 gave electrons to the conduction band", "trapped_electrons": {"of_the_highest_filled_level": "Ga with 3 O has 18% (and gains 0.41 e), In with 5 O has 14% (and gains 0.32 e)", "closest_of_those_metals": "Ga–In at 2.97 Å, against 3.34 in the perfect film"}, "film's_change": {"furthest_move": "O by 1.34 Å", "move_over_0.5_Å": "7 O, 6 Zn and 1 In", "bonds_broken": "2 In–O and 8 Zn–O", "bonds_made": "1 In–O and 7 Zn–O"}, "trapped_electrons'_Kohn–Sham_level_eV": {"r²SCAN": -0.53, "HSE06": -1.13, "DD-PBE0": -1.83, "HISS": -1.73, "HSE06, relaxed": -1.15}, "formation_energy_eV": {"r²SCAN": 3.68, "HSE06": 3.94, "DD-PBE0": 4.3, "HISS": 4.86, "HSE06, relaxed": 3.99}, "of_which_the_images'_correction_in_r²SCAN_eV": 0.07}, {"charge": "0", "starting_structures": "35, of which 7 gave electrons to the conduction band", "trapped_electrons": {"of_the_highest_filled_level": "Ga with 3 O has 16% (and gains 0.59 e), In with 5 O has 13% (and gains 0.52 e)", "closest_of_those_metals": "Ga–In at 2.71 Å, against 3.34 in the perfect film"}, "film's_change": {"furthest_move": "O by 1.34 Å", "move_over_0.5_Å": "7 O, 5 Zn, 1 In and 1 Ga", "bonds_broken": "2 In–O and 8 Zn–O", "bonds_made": "1 In–O and 7 Zn–O"}, "atoms_within_3.5_Å_xyz": "Ga -0.63 1.31 0.27; In 1.93 0.46 0.01; Zn 0.20 -0.59 2.05; O -1.76 0.34 1.31; O -1.29 1.47 -1.52; Zn -1.30 -0.27 -2.42; O 2.10 -1.23 1.57; Zn -0.81 -2.78 -0.10; O -0.46 -2.38 1.72; O 1.78 1.40 -2.00; O -1.20 -2.13 -1.86; O 2.71 -1.12 -1.30; O -0.92 3.05 0.87; O 2.00 2.25 1.68; Zn 0.26 2.55 -2.33", "trapped_electrons'_Kohn–Sham_level_eV": {"r²SCAN": -0.42, "HSE06": -1.02, "DD-PBE0": -1.71, "HISS": -1.54, "HSE06, relaxed": -1.28}, "formation_energy_eV": {"r²SCAN": 3.53, "HSE06": 3.48, "DD-PBE0": 3.51, "HISS": 3.97, "HSE06, relaxed": 3.46}}], "level_(+2/0)_from_the_conduction_edge_eV": {"r²SCAN": 0.43, "HSE06": 0.29, "DD-PBE0": -0.03, "HISS": 0.03}, "that_level_with_the_lower_forms_one_hop_away_eV": {"r²SCAN": 1.02, "HSE06": 0.95, "DD-PBE0": 0.63, "HISS": 0.73, "HSE06, relaxed": 0.88}, "stable_charge_at_the_conduction_edge,_before_any_hop": {"r²SCAN": "+2", "HSE06": "+2", "DD-PBE0": "0", "HISS": "+2"}, "those_methods_agree_on_it": false, "levels_with_every_charge_at_the_chosen_site_eV": {"(+2/+1)": {"r²SCAN": 1.01, "HSE06": 1.03, "DD-PBE0": 0.73, "HISS": 0.95}, "(+1/0)": {"r²SCAN": -0.15, "HSE06": -0.46, "DD-PBE0": -0.79, "HISS": -0.89, "HSE06, relaxed": -0.53}}, "correlation_energy_U_there,_the_second_electron's_level_less_the_first's_eV": {"r²SCAN": -1.16, "HSE06": -1.49, "DD-PBE0": -1.51, "HISS": -1.84}, "notes": ["At charge +2, relaxing in HSE06 led to another structure, with a move of 0.5 Å, so that has no value.", "At charge +1, in r²SCAN, the highest filled level lies over the conduction edge or within 0.6 eV of it, so in a larger cell the band may take its electrons.", "At charge +1, the program warns of unconfirmed_state in HSE06, DD-PBE0, HISS and relaxed HSE06.", "In DD-PBE0, the other charge is the stable one after that hop."], "note_on_the_runs": "A run of rough relaxations has up to four, with the time of all and the steps of the longest.", "run_times": ["rough r²SCAN relaxations of a search, in our DFT code, 48 runs (161 to 162 atoms): 50 to 902 s each on 8 vCPUs (AMD EPYC).", "relaxations with a learned potential, and not DFT, 2 runs (161 atoms): 5 to 6 s each on one shared H100.", "r²SCAN relaxation and single point, in our DFT code, 6 runs (161 to 162 atoms): 164 to 425 s each on 8 vCPUs (AMD EPYC).", "single points in HSE06, DD-PBE0, HISS, with the search for lower states, in our DFT code, 4 runs (161 to 162 atoms): 40 to 192 s each on one H200.", "HSE06 relaxation and single point, in our DFT code, 4 runs (161 to 162 atoms): 22 to 73 s each on one H200.", "rough r²SCAN relaxations of a search, in our DFT code, 4 runs (161 atoms): 131 to 485 s each on 4 vCPUs (AMD EPYC, Intel Xeon).", "the molecule O₂ in each method, in our DFT code (2 atoms): 66 s on one H200.", "r²SCAN force constants by finite differences, in our DFT code (162 atoms): 193 s on 8 vCPUs (AMD EPYC).", "single points in r²SCAN, HSE06, DD-PBE0, HISS, with the search for lower states, in our DFT code (162 atoms): 124 s on one H200.", "single points in HSE06, with the search for lower states, in our DFT code (162 atoms): 35 s on one H200."]}